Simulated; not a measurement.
{"formula": "Mg30MnFeO32", "space_group": "P4/mmm", "property": "Bader charges", "method": {"name": "r²SCAN+U (U = 1.7 eV on Mn and 2.5 eV on Fe), with Bader's analysis of the density", "program": "our DFT code", "known_error": "In our tests on over 100 crystals, our DFT code's and VASP's mean charges of an element differed by 0.01 e in the median, and by about 0.3 e at most, in perchlorates, where our DFT code's match a calculation with all the electrons."}, "notes": ["Sites are numbered by element in the order of the structure's list, and are given only where an element's atoms differ by 0.05 e or more.", "A Bader charge is not an oxidation state: in a salt it's usually smaller, and in an alloy it also counts how the atoms share the space.", "Our own script averages the atoms' charges, and gives any maximum of the density on a bond between two like atoms of a non-metal or metalloid to those atoms.", "The remaining notes are on the crystal's structure and ground state.", "In our tests on oxides, the gap in r²SCAN with a U missed measured ones by 0.5 eV on average, and was about as often too wide as too narrow.", "r²SCAN+U can choose the wrong magnetic order, or give one to a crystal that really has none."], "caution": "The crystal's structure or ground state is in some doubt; see the notes after the results.", "structure": {"cell": {"a": 8.446, "c": 8.425}, "sites": [["Mg", "1a", 0, 0, 0], ["Mg", "1b", 0, 0, 0.5], ["Mg", "2e", 0, 0.5, 0.5], ["Mg", "2f", 0, 0.5, 0], ["Mg", "4j", 0.2489, 0.2489, 0], ["Mg", "4k", 0.2502, 0.2502, 0.5], ["Mg", "8s", 0.2498, 0, 0.2503], ["Mg", "8t", 0.2476, 0.5, 0.2511], ["Mn", "1c", 0.5, 0.5, 0], ["Fe", "1d", 0.5, 0.5, 0.5], ["O", "2g", 0, 0, 0.2498], ["O", "2h", 0.5, 0.5, 0.2563], ["O", "4i", 0, 0.5, 0.2497], ["O", "4l", 0.2491, 0, 0], ["O", "4m", 0.249, 0, 0.5], ["O", "4n", 0.2439, 0.5, 0], ["O", "4o", 0.2423, 0.5, 0.5], ["O", "8r", 0.2505, 0.2505, 0.2498]], "relaxed_in": "r²SCAN+U (U = 1.7 eV on Mn and 2.5 eV on Fe)", "starting_structure": "a calculated one from the Materials Project"}, "values": {"mean_charges_e": {"Mg": 1.74, "Mn": 1.46, "Fe": 1.39, "O": -1.72}, "charges_of_unlike_sites_e": {"O1": -1.74, "O2": -1.63, "O3": -1.74, "O4": -1.74, "O5": -1.74, "O6": -1.7, "O7": -1.69, "O8": -1.74}, "mean_basin_volumes_Å3": {"Mg": 4.5, "Mn": 9.0, "Fe": 8.9, "O": 14.0}}, "ground_state": {"method": "r²SCAN+U", "program": "our DFT code", "energy_above_hull_meV_per_atom": 6, "magnetic_order": "ferrimagnetic", "kind_of_order_is_decided_in_this_method": false}, "notes_on_the_results": {"notes": ["The remaining notes are on the crystal's structure and ground state.", "The lowest calculated mixture of competing phases rests on the fitted energy of Fe, with which that metal's compounds are usually off by 0.1 eV for each of its atoms, and seldom by over 0.3. Alloys and other metal-rich compounds of Fe are left out in r²SCAN+U, and one of them might lower the mixture.", "The magnetic order is undecided, since the lowest states are too close to rank with confidence."]}, "run_times": {"this_property": ["Our DFT code, r²SCAN+U single point with Bader charges (64 atoms, 96 k-points, spin-polarised): 1.7 min on 16 vCPUs (Intel Xeon)."]}}